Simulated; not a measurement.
{"formula": "AuInCr4S8", "space_group": "F-43m", "property": "refractive index and optical absorption", "method": {"name": "r²SCAN by independent particles, moved to HSE06's gap, without excitons, local fields, phonons or spin–orbit coupling", "program": "dft", "known_error": "We have no test on magnets, and in our tests on 54 other crystals with direct gaps over 1.2 eV, it missed the refractive index measured below the gap by 3% on average."}, "notes": ["HSE06 can open a false gap in a magnetic chalcogenide, pnictide or intermetallic compound of V, Cr, Fe, Co or Ni that is really a metal, or make a real gap far too wide: in one of our tests three times the measured one.", "The onsets share the error of HSE06's gap. In our tests on 44 magnetic insulators of 3d metals, HSE06 missed the measured gap, mostly an edge of absorption, by 0.7 eV on average, and was usually too wide.", "The remaining notes are on the crystal's structure and ground state.", "r²SCAN can choose the wrong magnetic order, or give one to a crystal that really has none."], "caution": "Some of these results are doubtful; see the notes after them.", "values": {"refractive_index_at_long_wavelengths": 3.04, "electronic_permittivity": 9.25, "refractive_index_at_589_nm": 3.77, "abbe_number": null, "onset_of_direct_absorption_at_1_per_μm_eV": 1.04, "onset_above_band_gap_eV": 0.09, "onset_of_direct_absorption_at_10_per_μm_eV": 2.24, "direct_absorption_at_589_nm_per_μm": 3.1, "efficiency_of_an_ideal_solar_cell_0.5_μm_thick_by_direct_absorption_percent": 24.0}, "structure": {"cell": {"a": 10.216}, "sites": [["Au", "4a", 0, 0, 0], ["In", "4c", 0.25, 0.25, 0.25], ["Cr", "16e", 0.6288, 0.6288, 0.6288], ["S", "16e", 0.3891, 0.3891, 0.3891], ["S", "16e", 0.8614, 0.8614, 0.8614]], "relaxed_in": "r²SCAN", "starting_structure": "a guess, made by putting other elements into another crystal's structure, and relaxing or resizing it with learned potentials"}, "ground_state": {"method": "r²SCAN", "program": "dft", "energy_above_hull_meV_per_atom": 0, "magnetic_order": "ferromagnetic"}, "notes_on_the_results": {"notes": ["Every transition is moved up by 0.58 eV, which makes the least direct gap 0.96 eV, as in HSE06. That is also its band gap, to within 0.02 eV.", "The transition across r²SCAN's least direct gap, at Γ, is allowed: its Kane energy 2|p|²/m is 1.86 eV, as a mean over polarisations. That is summed over the 3 transitions within about 0.03 eV of the lowest.", "Up to 8 eV, the mean ε₂, smoothed, has 5 peaks, of which the lowest in energy and the most prominent are 0.67 at 1.2 eV, 9.7 at 3.3 eV, 11 at 4.5 eV and 8.2 at 6.1 eV.", "Light of 589 nm lies above the direct gap, so the index there is the real part of a complex one, which we haven't tested and which can change fast with the wavelength. The index rises by 0.2606 from 656 to 486 nm, for an Abbe number of 10.7, which doesn't count, since the crystal absorbs at or near those wavelengths.", "Sunlight (AM1.5G) offers 50.9 mA/cm² above the band gap of 0.95 eV, of which a film 500 nm thick on a mirror, with no reflection at its front, absorbs 39.7. With only the radiative loss of a perfect absorber with that gap, a film's efficiency would be 24.0%. That is as uncertain as the absorption near the edge.", "The shift exceeds the gap that it corrects, so the strength of the absorption near the edge is uncertain. Where that absorption is strong, the index is uncertain too, even at long wavelengths. In a magnet one shift for all transitions is crude, and those within an ion's own shell, which colour many such crystals, are missing.", "The remaining notes are on the crystal's structure and ground state.", "The gap depends on the magnetic order: on the k-points of the final runs in r²SCAN, an order with opposed spins at +5.5 meV per Cr has a gap about 0.8 eV wider than the given order's.", "Without a U, the gap in r²SCAN of a compound with moments on an open d shell can be several times too narrow."]}, "run_times": {"this_property": ["HSE06 single point with band energies (14 atoms, 3×3×3 k-mesh, bands at 3 k-points, spin-polarised): 59 s on 16 vCPUs (AMD EPYC).", "PBEsol+U single point (14 atoms, 2×2×2 k-mesh, spin-polarised): 7 s on 4 vCPUs (AMD EPYC).", "HSE06 single point (14 atoms, 3×3×3 k-mesh, spin-polarised): 41 s on 16 vCPUs (AMD EPYC).", "r²SCAN single point with independent-particle optics, 2 runs (14 atoms, 6×6×6 k-mesh, spin-polarised): 60 s (1 k-point for the optics, 38 empty bands) and 9.3 min (73 empty bands) on 4 vCPUs (AMD EPYC).", "Together these used 68 vCPU-minutes."]}}